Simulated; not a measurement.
{"formula": "MgCuIn", "space_group": "Pnma", "property": "optical response and colour of a metal", "method": {"name": "r²SCAN", "program": "dft", "known_error": "In our tests on 21 metals, its reflectance near 633 nm missed the measured one by 4 percentage points in the median, but by 19 to 28 in copper, TiN and AuAl₂, and in an earlier test by 38 in VN."}, "notes": ["The spectrum is that of independent particles, without local fields or spin–orbit coupling. The free electrons' damping isn't calculated, but taken as 0.1 eV. The transitions between bands are smeared by 0.1 eV, and their lifetimes, which would smooth peaks and dips, are left out.", "A reflectance is a flat surface's at normal incidence, and the colour is that of its mirror reflection in daylight. They and ε are means over polarisations. The film is free-standing and has that mean ε, and the sunlight is AM1.5G. The sphere is far smaller than the wavelength, and a value for a range is a mean over photon energy. The dip is the lowest clear local minimum from 390 to 750 nm, and its place is only rough.", "r²SCAN puts the filled d bands of Cu too high, so any transitions from them begin too low, in a true metal by some tenths of an eV.", "The lowest plasmon is taken as the first energy at which ε₁ rises through zero with an ε₂ under 2, or under 5 if that zero is sharp. The strongest peak of energy loss can lie far higher. Over 8 eV ε₁ often grazes zero, so the plasmon can be many eV wide, and another zero could have counted. Its energy hasn't been tested against measurement."], "values": {"unscreened_plasma_energy_of_free_electrons_eV": 5.82, "least_unscreened_plasma_energy_over_polarisations_eV": 5.38, "polarisation_of_plasmon_and_onset": "along b", "lowest_plasmon_eV": 11.98, "interband_onset_eV": null, "reflectance_percent": {"450 nm": 52, "550 nm": 59, "633 nm": 73, "650 nm": 75}, "permittivity_at_633_nm": {"ε1": -13, "ε2": 10}, "dip_in_reflectance": {"wavelength_nm": 500, "reflectance_percent": 46}, "interband_ε2": {"0.5 eV": 75, "0.75 eV": 53, "1 eV": 41, "1.25 eV": 38, "1.5 eV": 22, "2 eV": 9.5, "3 eV": 17, "5 eV": 3.4}, "plasmonic_quality_−ε1/ε2_at_633_nm": 1.3, "colour_CIELAB": {"L*": 81, "a*": 11, "b*": 7, "C*": 13}, "sunlight_absorbed_by_an_opaque_piece_percent": 28, "daylight_through_a_10_nm_film_percent": 37, "width_of_hyperbolic_range_eV": 0.0, "absorption_of_a_small_sphere_in_water_um2_per_um3": {"400 to 700 nm": 18, "700 to 1350 nm": 2.9}, "mean_interband_ε2_from_800_to_2500_nm": 44}, "structure": {"cell": {"a": 8.538, "b": 4.343, "c": 6.346}, "sites": [["Mg", "4c", 0.1151, 0.25, 0.2165], ["Cu", "4c", 0.393, 0.25, 0.9903], ["In", "4c", 0.1455, 0.25, 0.7405]], "relaxed_in": "r²SCAN", "starting_structure": "a calculated one from the Alexandria database"}, "ground_state": {"method": "r²SCAN", "program": "dft", "energy_above_hull_meV_per_atom": 24, "magnetic_order": "none"}, "notes_on_the_results": {"notes": ["The free electrons' plasma energy is 5.82 eV (5.4 along a, 6.1 along b and 6.0 along c). The plasmon is given for light polarised along b, where the crystal conducts best. That polarisation's ε₁ first rises through zero at 2.44 eV, but with an ε₂ of 7.3 that is too damped to count as a plasmon. The lowest zero that is sharp, or has little loss, is the plasmon at 11.98 eV.", "Up to 8 eV, the mean ε₂ of the transitions between bands has a local peak of 17 at 3.0 eV. For light polarised along b, the ε₂ of the transitions between bands is already over 1 at 0.3 eV, the lowest energy that is looked at, so no onset is given. A clear window, in which it stays under 1 just above the plasmon, is looked for only where the plasmon lies under 5 eV.", "At 633 nm, depending on the polarisation, it reflects 75% along a, 70% along b and 75% along c, a contrast of 5 points.", "Between 0.5 and 5 eV, a small sphere of it in water absorbs with its most prominent peak at 2.32 eV, where its cross-section for each volume is 28 μm² per μm³ and ε is −2.7 + 6.8i for the polarisation that absorbs most. By 5 eV that cross-section has risen further, to 137. The sphere's plasmon needs ε₁ near −3.5 and a small ε₂.", "From 2.44 eV to 3.02 eV, ε₁ is negative for one polarisation and positive for another. But to count as hyperbolic it has to be larger in size than ε₂ in both, and no such range is 0.05 eV wide. Within that stretch it comes nearest at 2.80 eV, where ε is −11 + 15i along a, 6.7 + 14i along b and −1.9 + 16i along c."]}, "run_times": {"this_property": ["r²SCAN single point with independent-particle optics (12 atoms, 240 k-points, 60-point k-mesh for the optics, 156 bands, k·p interpolation between the k-points): 1.9 min on 4 vCPUs (Intel Xeon)."]}}